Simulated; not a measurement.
{"material": "amorphous Al₂Hf₂O₇ on 4H-SiC", "family": "amorphous insulators on GaN and silicon carbide", "design": {"channel": "4H-SiC", "host": "Hf", "guest": "Al", "share": 0.5, "nitrogen": 0}, "what": "one cell of amorphous Al₂Hf₂O₇", "formula": "Al20Hf20O70", "method": "Quenched from the melt with the learned potential PET-MAD, which also gave the vibrations, and relaxed with its cell in r²SCAN (our DFT code). The gap with vibrations is from one snapshot, so its difference from the gap at rest is noisy. A gap is at Γ. It passes over one filled level for every 20 anions, and up to as many empty ones that are spread over fewer than ten atoms. The optical permittivity is from r²SCAN in VASP.", "check_against_measurements": {"summary": "Barriers for holes were compared with 18 photoemission values from three groups, mostly of simple oxides on GaN. A change of insulator within one group's values was 0.63 eV off, against 1.03 eV for predicting no change, but among the metal oxides alone it was hardly better than predicting no change. Barriers for electrons failed the same check (1.6 eV off, no better than no change), and oxynitrides, the interface's own dipole and the other properties are unchecked.", "properties": {"barrier for holes": {"bar": "missed, with an error in a change of 0.63 eV, where 0.5 was allowed and predicting no change gives 1.03", "least_change_taken_as_resolved": "0.65 eV"}}, "failed": {"barrier for electrons": "an error in a change of 1.63 eV, against a bar of 0.50 and 1.60 for predicting no change"}}, "known_limit": "Against 12 measured cases on GaN and SiC, ten of this method's conduction edges were within about 0.8 eV, as often high as low. MgO's was about 3 eV too low, and that of an oxide of Al and Ti 1.5 eV too high. So a change in the barrier for electrons between insulators was no better than predicting none.", "caveats": ["By our own rule, a cell is partly crystallised if its cations' strongest Bragg peak is over half a perfect crystal's. Glassy ones have 0.15 to 0.4 of it, and some lie between.", "The hybrid's gaps of these glasses can miss those of real films by about 2 eV either way. Silica's is 9.9 eV against a measured 8.9 (Afanas'ev and Stesmans, 2000), and MgO's barriers on GaN are 2.3 eV for holes and 0.1 for electrons, against a measured 1.2 and 2.8 (Supardan and colleagues, 2019)."], "quench_ps": 14.7, "partly_crystallised": false, "density_g_cm3": 6.527, "optical_permittivity_zz": 3.569, "gap_ev": {"r2scan": 4.743, "hse06": 5.82, "dielectric_dependent_pbe0": 6.867, "dielectric_dependent_pbe0_with_vibrations": 6.683}, "cations": {"Al": {"anions_around": 4.35, "median_bond_angstrom": 1.793}, "Hf": {"anions_around": 6.65, "median_bond_angstrom": 2.139}}, "largest_force_left_ev_angstrom": 0.046, "structure_from_learned_potential": {"lattice_angstrom": [[10.991, 0.0, 0.0], [0.0, 10.991, 0.0], [0.0, 0.0, 10.991]], "sites_fractional": [["Al", 0.1361, 0.9908, 0.7273], ["O", 0.4941, 0.3355, 0.2952], ["O", 0.287, 0.9696, 0.6879], ["Hf", 0.5353, 0.3613, 0.4867], ["O", 0.6627, 0.0729, 0.968], ["Hf", 0.7334, 0.8661, 0.3512], ["O", 0.0309, 0.0569, 0.626], ["O", 0.261, 0.7887, 0.5281], ["Hf", 0.2431, 0.7274, 0.7659], ["O", 0.7484, 0.6722, 0.0808], ["O", 0.2175, 0.6919, 0.1315], ["O", 0.0999, 0.6624, 0.3728], ["O", 0.3886, 0.2278, 0.4789], ["Hf", 0.0026, 0.499, 0.6686], ["O", 0.0491, 0.3471, 0.5708], ["Al", 0.6204, 0.0168, 0.1049], ["O", 0.8687, 0.2229, 0.3586], ["Hf", 0.5531, 0.3719, 0.8555], ["O", 0.4819, 0.7143, 0.1517], ["O", 0.4468, 0.0133, 0.5164], ["Hf", 0.1312, 0.5354, 0.2377], ["O", 0.6469, 0.2325, 0.763], ["O", 0.6827, 0.4658, 0.7671], ["Hf", 0.7399, 0.6136, 0.8694], ["O", 0.3769, 0.6299, 0.6753], ["Al", 0.7872, 0.1655, 0.475], ["O", 0.8058, 0.001, 0.4655], ["Al", 0.6136, 0.0861, 0.8218], ["O", 0.0165, 0.7512, 0.9664], ["Hf", 0.381, 0.118, 0.6559], ["O", 0.087, 0.8376, 0.7449], ["O", 0.8911, 0.8759, 0.263], ["Hf", 0.2215, 0.4156, 0.9409], ["Al", 0.1097, 0.7314, 0.5166], ["Hf", 0.2012, 0.2926, 0.4859], ["O", 0.2362, 0.2444, 0.9874], ["Al", 0.0212, 0.5892, 0.9452], ["Al", 0.3639, 0.4681, 0.6855], ["O", 0.9347, 0.6255, 0.7974], ["O", 0.4359, 0.7764, 0.3799], ["O", 0.4621, 0.9736, 0.1031], ["O", 0.8892, 0.5742, 0.5546], ["Al", 0.9454, 0.2816, 0.2408], ["O", 0.208, 0.3705, 0.3049], ["O", 0.9745, 0.4451, 0.2756], ["Hf", 0.6352, 0.3124, 0.1396], ["Al", 0.3584, 0.8966, 0.4587], ["O", 0.0933, 0.4883, 0.0571], ["O", 0.6462, 0.4936, 0.1878], ["O", 0.9678, 0.6778, 0.1851], ["Al", 0.701, 0.8472, 0.6688], ["Al", 0.93, 0.9546, 0.5589], ["O", 0.1539, 0.1374, 0.4073], ["Al", 0.3473, 0.3457, 0.222], ["O", 0.6244, 0.194, 0.4574], ["O", 0.3736, 0.4401, 0.8433], ["Al", 0.7536, 0.33, 0.6836], ["O", 0.0493, 0.1785, 0.1633], ["O", 0.4852, 0.2836, 0.0298], ["O", 0.537, 0.5517, 0.4753], ["O", 0.3056, 0.4545, 0.5341], ["Hf", 0.864, 0.8322, 0.0752], ["Hf", 0.8318, 0.5486, 0.2048], ["O", 0.955, 0.2283, 0.9303], ["O", 0.48, 0.3575, 0.6652], ["O", 0.8024, 0.7977, 0.8963], ["O", 0.6177, 0.1446, 0.2072], ["O", 0.102, 0.0913, 0.843], ["Hf", 0.1814, 0.0693, 0.2482], ["Al", 0.8574, 0.3484, 0.9673], ["O", 0.3426, 0.1797, 0.2083], ["O", 0.9875, 0.9647, 0.0295], ["O", 0.2273, 0.2119, 0.6558], ["O", 0.1743, 0.5991, 0.8696], ["O", 0.7055, 0.8919, 0.1466], ["Hf", 0.7172, 0.6069, 0.5276], ["O", 0.2777, 0.8246, 0.9128], ["Al", 0.0199, 0.7926, 0.3065], ["Al", 0.4575, 0.8673, 0.2365], ["O", 0.8625, 0.8713, 0.6791], ["Al", 0.9384, 0.7926, 0.803], ["O", 0.127, 0.8923, 0.2348], ["Al", 0.3534, 0.6197, 0.1629], ["O", 0.8891, 0.3734, 0.765], ["O", 0.6969, 0.3385, 0.9677], ["O", 0.6175, 0.967, 0.7214], ["O", 0.2142, 0.0286, 0.0564], ["Hf", 0.1581, 0.8471, 0.0451], ["O", 0.8307, 0.3349, 0.1381], ["O", 0.6825, 0.7957, 0.5133], ["Hf", 0.3728, 0.6289, 0.4739], ["O", 0.5741, 0.9506, 0.3189], ["O", 0.5776, 0.5631, 0.9492], ["O", 0.445, 0.1244, 0.8355], ["O", 0.3413, 0.9718, 0.3136], ["Hf", 0.3736, 0.1282, 0.0128], ["O", 0.6899, 0.6883, 0.7062], ["O", 0.317, 0.5744, 0.3116], ["Al", 0.0564, 0.1172, 0.0008], ["O", 0.1294, 0.6267, 0.632], ["O", 0.8758, 0.5116, 0.9823], ["Al", 0.5997, 0.6191, 0.0965], ["O", 0.7053, 0.4058, 0.5415], ["O", 0.7631, 0.6569, 0.3436], ["O", 0.1137, 0.384, 0.7966], ["Hf", 0.0151, 0.2262, 0.7315], ["O", 0.0102, 0.8457, 0.4706], ["O", 0.3331, 0.4671, 0.1099], ["Hf", 0.4861, 0.1191, 0.3506], ["O", 0.8419, 0.2035, 0.6228]]}, "structure_after_r2scan": {"lattice_angstrom": [[11.283, 0.012, -0.006], [0.012, 10.79, 0.013], [-0.006, 0.013, 10.928]], "sites_fractional": [["Al", 0.1373, 0.9956, 0.7243], ["O", 0.4933, 0.3374, 0.2985], ["O", 0.2844, 0.9529, 0.6969], ["Hf", 0.5388, 0.3597, 0.4895], ["O", 0.6688, 0.0754, 0.9667], ["Hf", 0.7333, 0.8666, 0.3492], ["O", 0.0311, 0.0603, 0.624], ["O", 0.2571, 0.7865, 0.5147], ["Hf", 0.2409, 0.7367, 0.7647], ["O", 0.7448, 0.6729, 0.0757], ["O", 0.2175, 0.6904, 0.1379], ["O", 0.0935, 0.6595, 0.3666], ["O", 0.3969, 0.2258, 0.4862], ["Hf", 0.003, 0.4995, 0.6685], ["O", 0.0549, 0.3401, 0.5774], ["Al", 0.6217, 0.0171, 0.102], ["O", 0.8704, 0.2216, 0.3622], ["Hf", 0.5535, 0.3854, 0.8536], ["O", 0.479, 0.7112, 0.147], ["O", 0.4393, 0.0016, 0.5113], ["Hf", 0.1319, 0.5283, 0.2391], ["O", 0.6412, 0.2374, 0.7617], ["O", 0.6878, 0.473, 0.7626], ["Hf", 0.7446, 0.618, 0.8713], ["O", 0.3725, 0.6373, 0.6741], ["Al", 0.7843, 0.1664, 0.4765], ["O", 0.8058, 0.0004, 0.4684], ["Al", 0.6124, 0.0892, 0.8229], ["O", 0.017, 0.7523, 0.9669], ["Hf", 0.3856, 0.098, 0.6595], ["O", 0.0842, 0.8412, 0.7461], ["O", 0.8888, 0.8835, 0.2657], ["Hf", 0.2202, 0.4177, 0.9392], ["Al", 0.1109, 0.7291, 0.5099], ["Hf", 0.2079, 0.2855, 0.4979], ["O", 0.2376, 0.2433, 0.9841], ["Al", 0.0227, 0.5888, 0.9441], ["Al", 0.3632, 0.4736, 0.6881], ["O", 0.9346, 0.6259, 0.7974], ["O", 0.4344, 0.7713, 0.3721], ["O", 0.468, 0.9745, 0.0972], ["O", 0.8847, 0.568, 0.5575], ["Al", 0.941, 0.2795, 0.2401], ["O", 0.2068, 0.364, 0.3111], ["O", 0.9734, 0.4443, 0.2698], ["Hf", 0.635, 0.3128, 0.1333], ["Al", 0.3519, 0.8918, 0.4429], ["O", 0.0955, 0.4893, 0.0577], ["O", 0.6472, 0.4942, 0.1865], ["O", 0.9584, 0.6856, 0.1817], ["Al", 0.7046, 0.8545, 0.6654], ["Al", 0.931, 0.956, 0.5579], ["O", 0.1721, 0.126, 0.4153], ["Al", 0.3474, 0.3508, 0.2325], ["O", 0.625, 0.1886, 0.4562], ["O", 0.3706, 0.4433, 0.8453], ["Al", 0.7522, 0.3321, 0.6866], ["O", 0.0507, 0.1812, 0.1661], ["O", 0.4907, 0.2847, 0.021], ["O", 0.5389, 0.5535, 0.4778], ["O", 0.3026, 0.4536, 0.5393], ["Hf", 0.866, 0.836, 0.0766], ["Hf", 0.8311, 0.5491, 0.2005], ["O", 0.9505, 0.2246, 0.9342], ["O", 0.4858, 0.3758, 0.6671], ["O", 0.8082, 0.8031, 0.8969], ["O", 0.6156, 0.1452, 0.2062], ["O", 0.0987, 0.0918, 0.8438], ["Hf", 0.1839, 0.0727, 0.2478], ["Al", 0.8552, 0.349, 0.9637], ["O", 0.3455, 0.1837, 0.2076], ["O", 0.9901, 0.9668, 0.0332], ["O", 0.2408, 0.1985, 0.6614], ["O", 0.1701, 0.5999, 0.8648], ["O", 0.7078, 0.8928, 0.1467], ["Hf", 0.7165, 0.6061, 0.5323], ["O", 0.2745, 0.8205, 0.9191], ["Al", 0.014, 0.7962, 0.3059], ["Al", 0.4603, 0.8655, 0.2293], ["O", 0.8625, 0.876, 0.6796], ["Al", 0.94, 0.7963, 0.8032], ["O", 0.1228, 0.8953, 0.2381], ["Al", 0.3517, 0.6182, 0.1653], ["O", 0.885, 0.3737, 0.7713], ["O", 0.6984, 0.3473, 0.9634], ["O", 0.6155, 0.9724, 0.7164], ["O", 0.2162, 0.0277, 0.0579], ["Hf", 0.1552, 0.8454, 0.0487], ["O", 0.826, 0.3304, 0.1379], ["O", 0.6833, 0.7968, 0.5129], ["Hf", 0.3766, 0.6273, 0.474], ["O", 0.5731, 0.9468, 0.3167], ["O", 0.5784, 0.5675, 0.9446], ["O", 0.4471, 0.1138, 0.8379], ["O", 0.3429, 0.968, 0.299], ["Hf", 0.3737, 0.1302, 0.0133], ["O", 0.6949, 0.6953, 0.7086], ["O", 0.3185, 0.5643, 0.3138], ["Al", 0.0568, 0.1182, 0.0026], ["O", 0.1261, 0.6269, 0.6293], ["O", 0.8804, 0.5132, 0.9873], ["Al", 0.5994, 0.6203, 0.0941], ["O", 0.7059, 0.4016, 0.5398], ["O", 0.7632, 0.6577, 0.3432], ["O", 0.1058, 0.3799, 0.8025], ["Hf", 0.0044, 0.2244, 0.7375], ["O", 0.0091, 0.8442, 0.4711], ["O", 0.3307, 0.4636, 0.1103], ["Hf", 0.4874, 0.118, 0.35], ["O", 0.8378, 0.2025, 0.6267]]}, "run_times": ["r²SCAN and HSE06 on the channel's crystal in our DFT code (8 atoms): 8 s on 16 vCPUs (Intel Xeon).", "melt, quench and vibrations of the glass with PET-MAD, 6 runs (110 atoms): 1,183 to 3,055 s each on 4 vCPUs (AMD EPYC, Intel Xeon).", "r²SCAN relaxation of the glass in our DFT code, 6 runs (110 atoms): 103 to 421 s each on 16 vCPUs (AMD EPYC, Intel Xeon).", "levels of the glass in our DFT code, once with HSE06 and twice with dielectric-dependent PBE0, 6 runs (110 atoms): 289 to 497 s each on 16 vCPUs (AMD EPYC).", "melt and quench of the insulator on the channel with PET-MAD, 10 runs (279 atoms): 923 to 3,108 s each on 16 vCPUs (AMD EPYC, Intel Xeon).", "r²SCAN relaxation of the stack in our DFT code, 10 runs (375 atoms): 205 to 587 s each on 16 vCPUs (AMD EPYC, Intel Xeon)."]}